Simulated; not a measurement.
{"title": "A matched pair for the selective deposition of HfO₂: HfCp(NMe₂)₃, with BuCCH as the inhibitor, on W(110) and on Si₃N₄", "precursor": "HfCp(NMe₂)₃ [(cyclopentadienyl)tris(dimethylamido)hafnium]", "inhibitor": "BuCCH [1-hexyne]", "co-reactant": "H₂O [water]", "series": ["Selective deposition: each precursor, after BuCCH [1-hexyne], on two surfaces. The first is bare W(110), and the second is amorphous Si₃N₄ with 4.3 NH₂ and 4.3 NH per nm²", "Selective deposition: HfCp(NMe₂)₃ [(cyclopentadienyl)tris(dimethylamido)hafnium], after each inhibitor, on two surfaces. The first is bare W(110), and the second is amorphous Si₃N₄ with 4.3 NH₂ and 4.3 NH per nm²"], "method": "Plane-wave PAW DFT, on periodic slabs. Learned potentials quenched any glass and proposed the poses and paths, and r²SCAN+rVV10 refined the lowest, so it gives the structures, bond lengths and charges. The other functionals' energies are single points on those structures, with hybrids only where the slab has a gap. A lower pose or path may exist, and only a few sorts of first reaction were searched. On a layer those were up to three sorts at what is left of the surface, and one attack on the inhibitor.", "known_errors": "Such calculations failed our test of whether they predict a measured selectivity. A kinetic rule, which we fixed beforehand, turned their energies into a call of growth on one surface, on the other, or with no selectivity. It was right for 22 of 50 published cases (44%), where always saying “no selectivity” is right for 25. Of the 25 selective cases it got 6 and had 3 backwards, and it called 9 of the other 25 selective. Where all the functionals agreed it was right for 19 of 38. On 24 further cases it got 11, as does that same guess. This tests the slabs, the energies and that rule together, and says nothing of any one energy's accuracy. The simpler comparisons of rates that are given here weren't tested themselves, and neither they nor the methods' agreement should be read as a forecast of whether or where a film grows. Each surface is one small, ideal patch, which is taken to stay as it is. A rate is that of the most reactive site that was found, however scarce, so a face with few such sites can seem as reactive as one with many. Steps, grain boundaries, dirt, later reactions, the precursor's decomposition in the gas and the growth of nuclei are left out, so a ratio of first steps' rates isn't a film's selectivity. This method's transition states missed our check against measurements: r²SCAN+rVV10 put 18 of 19, mostly of small molecules on silicon and metals, lower against the gas than experiments do, and was off by 0.38 eV on average (76% of their mean size, or 3.7 decades in a rate at 250 °C), and rev-vdW-DF2 by 0.30 eV (59%). A second check judged r²SCAN+rVV10's mean errors by pass marks that we fixed beforehand. Its measurements are mostly of small molecules, and its desorptions mostly of weakly bound ones, near 200 K. The 55 free-energy barriers to desorption from metals were 22% off, mostly too high, which passes, but is no better than guessing one value for all (rev-vdW-DF2 was 30% off, mostly too low, and misses). Without Au and Ag r²SCAN+rVV10's error is 32%, which would miss. The 31 on bare oxides and graphite were 18% off, which passes (rev-vdW-DF2 was 29% off, and misses). The 20 prefactors of desorption were 1.5 decades off, mostly too high, which only just passes, but is no better than guessing one value for all. The 16 free-energy barriers to a first reaction on metals were 26% off, mostly too low, which misses (rev-vdW-DF2 was 26% off, mostly too low, and misses). The 14 free-energy barriers to a layer's decomposition on metals were 51% off, mostly too high, which misses, and is no better than guessing one value for all (rev-vdW-DF2 was 50% off, and misses). The worst was four times too high, in a perfect layer that left its fragments no free site, and 3 more layers gave no value. The 10 chances that a precursor reacts at a collision were 4.2 decades off, too high in 8, which misses, and is no better than guessing one value for all (rev-vdW-DF2 was 4.0 decades off, too high in 8, and misses). About half of those references are our estimates from the dose that saturates a face, whereas the calculation is for its best site. The 12 chances that H₂ or CH₄ reacts at a collision with a metal were 1.6 decades off, too high in 12, which passes (rev-vdW-DF2 was 1.0 decades off, too high in 10, and passes). The 43 full layers' densities were 27% off, which misses. On metals the outcome was right for 42 of 43 molecules that react on heating, and 18 of 27 that leave whole, which misses. Another 5 of its slowest cases hadn't ended. No rate was checked for a precursor of Mo, Ru or Hf, on a native oxide, or for any precursor on a layer. The Si₃N₄ slab isn't in its lowest form. The values here count from the slab as it was prepared, unless they say otherwise.", "definitions": "Energies are electronic ones, in eV, with no zero-point term. A binding energy, a top and a reaction energy count from the surface and the molecule apart, and are negative where they lie lower. A reaction's top is its highest saddle, or what stands in for one, and its products may lie higher still. Its barrier is that top above the whole molecule's bound state, as it's given. No barrier was searched between that state and the gas or a path's start, so the desorption barrier is taken as the binding's size. A reaction's values are those of the site where its path was followed, and its product may lie lower at another. A table of the fastest reaction's rates takes each method's own fastest at each temperature. But on a layer each reaction's way in from the gas was followed too, and gives the top where it's the harder step. A layer's loss counts from the intact layer, with any co-reactant apart. It's that of one of the better-held molecules, so a weaker one may go sooner, and the last ones later. A method that has no value for it is given r²SCAN+rVV10's in the fates. Those and the uptakes are a freshly dosed layer's, before any co-reactant. A star marks what is bound to the surface, and ·H a molecule or ligand that has taken up a hydrogen.", "rates": {"about": "Rates are by transition-state theory, from each named method's energies on r²SCAN+rVV10's structures, with a value for each temperature. The spread is the range of the methods' logarithms. rev-vdW-DF2 and optB88-vdW are close kin, so their agreement shows little. Gases are ideal, with their translation, rigid rotation, symmetry number and spin. Calculated vibrations are r²SCAN+rVV10's harmonic ones, of the whole molecule and of the surface's light atoms that it engages. A small imaginary one counts as real, and any under 50 cm⁻¹ is raised to that. Estimated vibrations come from a rule of ours, which turns a gas's rigid motions into soft vibrations and is fitted to calculated ones, so their prefactors are only typical ones. On 919 calculated states, most of them outside that fit, it misses the free energy's thermal part by 12% on average (about 13-fold in a rate at 280 °C), and by far more with bulky ligands, so it's shifted to match a like calculated state where there is one. For a bulky precursor that is bonded or reacting on an insulator's layer, that shift instead comes from fits of ours to how tightly its structure is held, made on about 4,000 calculated states. With each face left out in turn, they miss those states' thermal part by 5% on average (about threefold in a rate at 250 °C). They're less sure in the most crowded states, and at a top that is no saddle. On a conductor's layer the same fits are used, and are less sure, since they were made on insulators. They're corrected there by half of their mean miss on the clean face, for that precursor or else for others. Every site is taken to cover 0.2 nm², to match the calculated one, to ignore its neighbours and to trap each molecule that strikes it while it's empty. Desorption follows from that by detailed balance. “At once” marks a constant over kT/h, about 10¹³ s⁻¹, where this theory fails and no spread is given. A reaction's rate is how fast an unreacted site is converted for good, if that were its only reaction. A product can fall back until its by-product leaves, or until a further step uses it up, which is assumed to take a second. Only the time that a site spends unreacted is counted, so a rate can exceed that step's. A layer's group that leaves as a molecule counts as lost only once it's in the gas. An H atom that splits off an arriving molecule on a metal is assumed not to return. The rate includes the wait for a molecule, so it can't exceed the collisions, and methods that all reach that limit may still differ on the barrier. Tunnelling, other conformers and a weakly bound molecule's free gliding are left out, so the spread isn't the whole error. These are single steps on an ideal face, and not rates of growth.", "celsius": [150, 250, 350], "pressures_Pa": {"precursor": 10, "inhibitor": 100, "co-reactant": 100}}, "surfaces": {"W(110)": {"is": "bare W(110)", "work_function_eV": {"r²SCAN+rVV10": 4.99}}, "Si₃N₄": {"is": "amorphous Si₃N₄ with 4.3 NH₂ and 4.3 NH per nm²", "note": "This is one patch of 1.2 nm² of one glass, whose sites differ from each other and from other patches'. Its top has tetrahedra that share an edge, which may be unusually reactive.", "slab's_band_edges_from_the_vacuum_eV": {"r²SCAN+rVV10": {"highest_filled": -4.53, "lowest_empty": -0.76}, "HSE06-D3(BJ)": {"highest_filled": -5.15, "lowest_empty": -0.75}}}}, "precursor_on_the_clean_surfaces": {"W(110)": {"doubts": ["Some of these results are doubtful; see the notes after them."], "whole_molecule": {"held_by": "3 bonds between its Hf and the face's W, 7 bonds between its C and the face's W and 2 bonds between its N and the face's W", "shortest_distances_Å": {"its Hf to the face's W": 2.91, "its C to the face's W": 2.22, "its N to the face's W": 2.3}, "its_most_stretched_bond": "Hf–C, by 90%", "bader_charge_of_the_bound_molecule_e": -1.34, "binding_energy_eV": {"r²SCAN+rVV10": -4.46, "rev-vdW-DF2": -3.85, "optB88-vdW": -3.6, "spread": "0.86 eV (19%)"}, "vibrations": "calculated", "desorption": {"log10_prefactor_per_second_at_250_C": 22.3, "log10_rate_constant_per_second": {"r²SCAN+rVV10": [-31.5, -21.2, -14.2], "rev-vdW-DF2": [-24.2, -15.3, -9.3], "optB88-vdW": [-21.2, -12.9, -7.2], "spread": [10.3, 8.3, 7.0]}}}, "fastest_reaction_by_r²SCAN+rVV10_at_250_C": {"equation": "HfCp(NMe₂)₃ → C₁₁H₂₂HfN₃* + H*, by C–H scission", "doubts": ["Its top is the highest structure on the lowest way through all that DFT's search calculated, and may be no true saddle.", "Some of these results are doubtful; see the notes after them."], "sort": "scission of one of its C–H bonds", "lengths_at_its_top_Å": {"C–H, parting": 1.48}, "bader_charge_of_the_gas's_atoms_at_its_end_e": -2.16, "vibrations": "calculated", "log10_prefactor_per_second_at_250_C": 12.9, "notes_on_the_results": {"doubts": ["An approximate top stands in for its transition state, so its rate is rough.", "On its path the molecule comes near its periodic image, so the values include that contact."]}}, "other_reactions": [{"equation": "HfCp(NMe₂)₃ → Hf(C₅H₅)(NMe₂)₂* + NMe₂*", "doubts": ["Some of these results are doubtful; see the notes after them."], "notes_on_the_results": {"doubts": ["On its path the molecule comes near its periodic image, so the values include that contact.", "Its reaction energy is that of a lower form of the product, to which no way was calculated."]}}, {"equation": "HfCp(NMe₂)₃ → Hf(NMe₂)₃* + C₅H₅*", "no_result": "DFT followed it, but its top, its product or its rate was unsound, so its values are left out. As calculated it wasn't clearly faster than those that are given, though it might be."}], "notes_on_the_results": {"doubts": ["The bound molecule comes within 2.2 Å of its periodic image, so its energy includes that contact.", "The bound molecule has a bond far longer than in the gas (Hf–C, by 90%), so it's only loosely called whole. Its binding, and the barriers that count from it, are those of a molecule that has already opened or partly come apart."]}}, "Si₃N₄": {"cell": "1.16 nm², 105 atoms before the gas, 1×1 k-points and 510 eV", "doubts": ["Some of these results are doubtful; see the notes after them."], "whole_molecule": {"held_by": "1 hydrogen bond between its N and the face's H", "shortest_distances_Å": {"its N to the face's H": 2.15}, "bader_charge_of_the_bound_molecule_e": 0.0, "binding_energy_eV": {"r²SCAN+rVV10": -1.09, "rev-vdW-DF2": -0.96, "optB88-vdW": -1.28, "HSE06-D3(BJ)": -1.22, "ωB97M-V": -1.21, "spread": "0.32 eV (29%)"}, "vibrations": "calculated", "desorption": {"log10_prefactor_per_second_at_250_C": 19.2, "log10_rate_constant_per_second": {"r²SCAN+rVV10": [7.5, 9.8, 11.3], "rev-vdW-DF2": [9.1, 11.1, 12.3], "optB88-vdW": [5.3, 8.0, 9.8], "HSE06-D3(BJ)": [6.1, 8.6, 10.3], "ωB97M-V": [6.1, 8.6, 10.3], "spread": [3.8, 3.1, 2.5]}}}, "fastest_reaction_by_r²SCAN+rVV10_at_250_C": {"equation": "N–H* + HfCp(NMe₂)₃ → N–Hf(C₅H₅)(NMe₂)₂* + HNMe₂", "sort": "exchange of its NMe₂ with the face's N–H", "lengths_at_its_top_Å": {"N–H, parting": 1.25, "H–N, forming": 1.35, "Hf–N, forming": 2.56}, "reaction_energy_with_the_by_product_in_the_gas_eV": {"r²SCAN+rVV10": -0.83, "rev-vdW-DF2": -0.72, "optB88-vdW": -0.96, "HSE06-D3(BJ)": -1.06, "ωB97M-V": -1.0, "spread": "0.34 eV (41%)"}, "desorption_barrier_of_the_by_product_eV": {"r²SCAN+rVV10": 0.34, "rev-vdW-DF2": 0.2, "optB88-vdW": 0.33, "HSE06-D3(BJ)": 0.26, "ωB97M-V": 0.4, "spread": "0.20 eV (59%)"}, "vibrations": "calculated", "log10_prefactor_per_second_at_250_C": 11.1}, "other_reactions": [{"equation": "N–H* + HfCp(NMe₂)₃ → N–Hf(NMe₂)₃* + CpH", "doubts": ["Some of these results are doubtful; see the notes after them."], "r²SCAN+rVV10": {"reaction_energy_with_the_by_product_in_the_gas_eV": -0.12}, "notes_on_the_results": {"doubts": ["On its path the molecule comes near its periodic image, so the values include that contact."]}}, {"equation": "HfCp(NMe₂)₃ → HfC₁₁H₂₃N₃*, with new covalent bonds", "no_result": "DFT followed it, but its top, its product or its rate was unsound, so its values are left out. As calculated it wasn't clearly faster than those that are given, though it might be."}], "notes_on_the_results": {"doubts": ["The search for poses also met a reacted state at about -1.5 eV in r²SCAN+rVV10, below the bound molecule and every product on the surface that is given. No path to it is given, so the molecule may be held more firmly than these values and rates suggest."]}}}, "inhibitor_on_the_clean_surfaces": {"W(110)": {"whole_molecule": {"held_by": "6 bonds between its C and the face's W", "shortest_distances_Å": {"its C to the face's W": 2.14}, "its_most_stretched_bond": "C–C, by 19%", "bader_charge_of_the_bound_molecule_e": -1.31, "binding_energy_eV": {"r²SCAN+rVV10": -5.16, "rev-vdW-DF2": -4.61, "optB88-vdW": -4.44, "spread": "0.72 eV (14%)"}, "vibrations": "calculated", "desorption": {"log10_prefactor_per_second_at_250_C": 19.3, "log10_rate_constant_per_second": {"r²SCAN+rVV10": [-41.9, -30.1, -22.2], "rev-vdW-DF2": [-35.4, -24.9, -17.8], "optB88-vdW": [-33.3, -23.2, -16.4], "spread": [8.6, 6.9, 5.8]}}}, "fastest_reaction_by_r²SCAN+rVV10_at_250_C": {"equation": "BuCCH → C₆H₉* + H*, by C–H scission", "doubts": ["Some of these results are doubtful; see the notes after them."], "sort": "scission of its C–H bond", "lengths_at_its_top_Å": {"C–H, parting": 1.65}, "bader_charge_of_the_gas's_atoms_at_its_end_e": -1.99, "reaction_energy_eV": {"r²SCAN+rVV10": -5.21, "rev-vdW-DF2": -4.6, "optB88-vdW": -4.4, "spread": "0.81 eV (16%)"}, "vibrations": "calculated", "log10_prefactor_per_second_at_250_C": 13.7, "notes_on_the_results": {"doubts": ["By r²SCAN+rVV10 at 250 °C its H could return within a second, so its rate holds only if that H is carried off."]}}}, "Si₃N₄": {"cell": "1.16 nm², 105 atoms before the gas, 1×1 k-points and 510 eV", "whole_molecule": {"held_by": "no bond or hydrogen bond, going by distances", "shortest_distances_Å": {"its H to the face's N": 2.19}, "bader_charge_of_the_bound_molecule_e": -0.01, "binding_energy_eV": {"r²SCAN+rVV10": -0.79, "rev-vdW-DF2": -0.71, "optB88-vdW": -0.87, "HSE06-D3(BJ)": -0.87, "ωB97M-V": -0.83, "spread": "0.16 eV (20%)"}, "vibrations": "calculated", "desorption": {"log10_prefactor_per_second_at_250_C": 17.2, "log10_rate_constant_per_second": {"r²SCAN+rVV10": [8.9, 10.5, 11.6], "rev-vdW-DF2": [10.0, 11.4, 12.3], "optB88-vdW": [8.0, 9.8, 11.0], "HSE06-D3(BJ)": [8.0, 9.8, 11.0], "ωB97M-V": [8.5, 10.2, 11.3], "spread": [2.0, 1.6, 1.3]}}}, "fastest_reaction_by_r²SCAN+rVV10_at_250_C": {"equation": "BuCCH → C₆H₉* + H*, by C–H scission, opening one of the face's Si–N bonds", "sort": "scission of its C–H bond", "lengths_at_its_top_Å": {"C–H, parting": 2.02, "N–Si, parting": 1.9, "H–N, forming": 1.02, "C–Si, forming": 2.63}, "bader_charge_of_the_gas's_atoms_at_its_end_e": -0.46, "reaction_energy_eV": {"r²SCAN+rVV10": -0.55, "rev-vdW-DF2": -0.46, "optB88-vdW": -0.62, "HSE06-D3(BJ)": -0.58, "ωB97M-V": -0.5, "spread": "0.16 eV (29%)"}, "vibrations": "calculated", "log10_prefactor_per_second_at_250_C": 12.1}, "other_reactions": [{"equation": "N–H* + BuCCH → N–(BuCCH·H)*", "r²SCAN+rVV10": {"reaction_energy_eV": -1.89}}, {"equation": "NH₂* + BuCCH → C₆H₉* + NH₃", "r²SCAN+rVV10": {"reaction_energy_with_the_by_product_in_the_gas_eV": 0.01}}, {"equation": "BuCCH → C₆H₁₀*, with new covalent bonds", "r²SCAN+rVV10": {"reaction_energy_eV": -1.77}}]}}, "inhibitor_layers": {"W(110)": {"form": "a layer of C₆H₉ from BuCCH, held by C–W bonds (BuCCH → C₆H₉* + ½ H₂)", "height_Å": 7.4, "bonds_to_the_face": {"C–W": {"for_each_molecule": 6.0, "mean_Å": 2.2}}, "share_of_the_face_hidden_from_above": 0.99, "widest_opening_from_above_Å": 0.3, "widest_opening_with_one_missing_Å": 0.6, "energy_of_adding_the_first_eV": {"r²SCAN+rVV10": -4.21, "rev-vdW-DF2": -3.8, "optB88-vdW": -3.69, "spread": "0.52 eV (12%)"}, "loss_by_H₂O": {"equation": "C₆H₉* + H₂O → BuCCH + OH* (one of its paths)", "doubts": ["Some of these results are doubtful; see the notes after them."], "note": "In r²SCAN+rVV10 its top is crossed far faster than this, and the rate is set by the escape of what leaves.", "reaction_energy_with_the_by_product_adsorbed_eV": {"r²SCAN+rVV10": -1.29, "rev-vdW-DF2": -1.13, "optB88-vdW": -1.18, "spread": "0.16 eV (12%)"}, "reaction_energy_with_the_by_product_in_the_gas_eV": {"r²SCAN+rVV10": 2.31, "rev-vdW-DF2": 2.12, "optB88-vdW": 2.07, "spread": "0.24 eV (10%)"}, "vibrations": "calculated", "log10_rate_per_molecule_per_second": {"r²SCAN+rVV10": [-21.3, -13.7, -9.9], "rev-vdW-DF2": [-17.3, -11.6, -8.4], "optB88-vdW": [-17.3, -11.2]}, "notes_on_the_results": {"doubts": ["The layer is crowded, in that its weakest molecule gains 1.4 eV less than a lone one in r²SCAN+rVV10. Any one molecule's loss can relieve that, so a fast loss may only thin the layer."]}}}, "Si₃N₄": {"no_layer": "No layer was built, since by r²SCAN+rVV10 the whole molecule leaves within a second even at 100 °C, and no reaction that was found would leave a lasting product within an hour at 1 kPa and up to 400 °C."}}, "precursor_on_a_full_layer": {"W(110)": {"cell": "1.48 nm², with 204 atoms in the slab and its layer, 2×2 k-points and a cutoff of 510 eV", "not_searched": ["No attack on the inhibitor was searched, since none of the usual sorts suits it and this precursor.", "The clean face's reaction HfCp(NMe₂)₃ → Hf(NMe₂)₃* + C₅H₅* wasn't searched here."], "whole_molecule": {"held_by": "no bond or hydrogen bond, going by distances", "shortest_distances_Å": {"its H to an inhibitor's H": 2.3}, "height_of_its_Hf_above_the_undisturbed_layer's_highest_heavy_atom_Å": 3.4, "bader_charge_of_the_bound_molecule_e": 0.01, "binding_energy_eV": {"r²SCAN+rVV10": -0.64, "rev-vdW-DF2": -0.53, "optB88-vdW": -0.84, "spread": "0.31 eV (48%)"}, "vibrations": "estimated", "desorption": {"log10_rate_constant_per_second": {"r²SCAN+rVV10": [12.8, "at once", "at once"], "rev-vdW-DF2": ["at once", "at once", "at once"], "optB88-vdW": [10.5, 12.1, "at once"]}}}}}, "precursor_on_a_layer_with_one_molecule_missing": {"W(110)": {"cell": "1.48 nm², with 189 atoms in the slab and its layer, 2×2 k-points and a cutoff of 510 eV", "not_searched": ["No attack on the inhibitor was searched, since none of the usual sorts suits it and this precursor.", "The clean face's reaction HfCp(NMe₂)₃ → Hf(NMe₂)₃* + C₅H₅* wasn't searched here."], "whole_molecule": {"held_by": "no bond or hydrogen bond, going by distances", "shortest_distances_Å": {"its H to an inhibitor's H": 2.2}, "height_of_its_Hf_above_the_undisturbed_layer's_highest_heavy_atom_Å": 2.9, "bader_charge_of_the_bound_molecule_e": 0.02, "binding_energy_eV": {"r²SCAN+rVV10": -0.66, "rev-vdW-DF2": -0.51, "optB88-vdW": -0.82, "spread": "0.31 eV (47%)"}, "vibrations": "estimated", "desorption": {"log10_rate_constant_per_second": {"r²SCAN+rVV10": [12.5, "at once", "at once"], "rev-vdW-DF2": ["at once", "at once", "at once"], "optB88-vdW": [10.7, 12.3, "at once"]}}}, "fastest_reaction_by_r²SCAN+rVV10_at_250_C": {"equation": "HfCp(NMe₂)₃ → C₁₁H₂₂HfN₃* + H*, by C–H scission", "doubts": ["Some of these results are doubtful; see the notes after them."], "sort": "scission of one of its C–H bonds", "lengths_at_its_top_Å": {"C–H, parting": 1.8}, "reaction_energy_eV": {"r²SCAN+rVV10": 0.15, "rev-vdW-DF2": 0.42, "optB88-vdW": 0.11, "spread": "0.31 eV (207%)"}, "vibrations": "estimated", "log10_prefactor_per_second_at_250_C": 10.7, "notes_on_the_results": {"doubts": ["Its saddle wasn't followed down to the reactants and the products.", "Its product has a HfC₁₁H₂₂N₃ with no bond to the face or the layer. Whether that would stay wasn't calculated."]}}}}, "comparison": {"about": "These are calculated steps on ideal slabs, and no forecast of whether or where a film grows, even where the methods agree. A rule that we built on such steps called 22 of 50 published cases of selective deposition rightly (44%), where always saying “no selectivity” gets 25. What follows comes from the same states as the rates above. The precursor's uptake is how often an empty site gains it for at least a second. Where the bound molecule stays that long, every collision is assumed to count, less any that a calculated saddle before that state turns back. Otherwise it's the collisions times the chance of its likeliest reaction that leaves its central atom there. It has a range where a product can fall back or carry that atom off, or where the whole molecule, if it ignored its neighbours, would fill most sites but leaves within a second, as the further step that uses that state up takes a second or no time. Where r²SCAN+rVV10 has a by-product leave within that second, its calculated exit is the further step, and gives no range. By our own criterion the inhibitor stays where a lone molecule takes the layer's form within 100 s at 100 Pa, and then can't return to the gas within a second. A form that loses an H to a metal, or an acidic one to a bare metallic nitride's N or a metal's adsorbed O (whose hop to the metal is assumed), stays instead unless it's over 0.2 eV uphill in free energy, with that H adsorbed or gone as H₂ at 0.1 Pa, and always where we lack the H's energy. The layer is then taken to be complete, unless heat removes one of its molecules, or takes one over the top of a scission on a metal (other than a β hydrogen's), within a second, which may only thin it, and the precursor then has no rate. Nor has it where a form that wouldn't last crosses such a top, or loses one of two fragments other than H, sooner than it returns to the gas. Otherwise, where no form stays the surface is taken to be clean, though a few molecules may still break there, and where only another form does, whose layer wasn't calculated, the precursor has no rate. A layer is full by our own cut-off on what a further molecule gains, and a missing molecule's site is as it was before the inhibitor came. Further bonds, cross-links and reactions of a molecule's leftover ligands are left out, and only a few sorts of loss were searched. A form that has given off a by-product is assumed not to return, though on a hydroxylated oxide it might, by taking a neighbouring OH's proton.", "the_inhibitor's_fate": {"W(110)": {"note": "These leave out its decomposition, which has no calculated rate.", "r²SCAN+rVV10": ["stays unless it decomposes", "stays unless it decomposes", "stays unless it decomposes"], "rev-vdW-DF2": ["stays unless it decomposes", "stays unless it decomposes", "stays unless it decomposes"], "optB88-vdW": ["stays unless it decomposes", "stays unless it decomposes", "stays unless it decomposes"]}, "Si₃N₄": {"r²SCAN+rVV10": ["reacts too slowly to stay", "reacts too slowly to stay", "reacts too slowly to stay"], "rev-vdW-DF2": ["reacts too slowly to stay", "reacts too slowly to stay", "reacts too slowly to stay"], "optB88-vdW": ["reacts too slowly to stay", "reacts too slowly to stay", "reacts too slowly to stay"], "HSE06-D3(BJ)": ["reacts too slowly to stay", "reacts too slowly to stay", "reacts too slowly to stay"], "ωB97M-V": ["reacts too slowly to stay", "reacts too slowly to stay", "reacts too slowly to stay"]}}, "log10_of_the_precursor's_uptake_on_W(110)_over_that_on_Si₃N₄": {"without the inhibitor": {"r²SCAN+rVV10": [2.6, 3.7, 4.4], "rev-vdW-DF2": [4.7, 5.4, 5.8], "optB88-vdW": [1.1, 2.4, 3.3], "spread": [3.6, 3.0, 2.5]}}, "at_250_C": {"the inhibitor": "By r²SCAN+rVV10, on W(110) the inhibitor stays unless it decomposes, and on Si₃N₄ it reacts too slowly to stay. On W(110) one more molecule would still lower the free energy, by about 1.5 eV, so a real layer is probably denser, and may block better. On W(110) no rate is given for the layer's loss by heat.", "without the inhibitor": "By r²SCAN+rVV10, on W(110) the precursor binds by 4.5 eV and stays, and is assumed to be taken up at every collision, which is an upper limit, as any barrier on its way in is left out. On W(110) its bound state already has a bond far longer than in the gas, and so is partly reacted. On Si₃N₄ the precursor is taken up by reacting (N–H* + HfCp(NMe₂)₃ → N–Hf(C₅H₅)(NMe₂)₂* + HNMe₂), at about 10^0 s⁻¹. On Si₃N₄ a reaction whose path wasn't found could be faster. Its calculated uptake is at least tenfold faster on W(110) by all 3 methods. It's over 1 s⁻¹ on both by r²SCAN+rVV10 and optB88-vdW."}}, "run_times": {"about": "Measured hours of all the calculations that this pair draws on, most of which other records share. A card is a GPU.", "programs": ["dft", "dft", "PET-MAD-S 1.6.0", "simple-dftd3 1.7"], "r²SCAN+rVV10": {"core_hours": 1560.17, "card_hours": 0.26}, "rev-vdW-DF2": {"core_hours": 167.81}, "optB88-vdW": {"core_hours": 185.15}, "HSE06-D3(BJ)": {"core_hours": 15.14, "card_hours": 0.06}, "ωB97M-V": {"core_hours": 51.3, "card_hours": 0.1}, "searches, and other runs": {"core_hours": 558.71, "card_hours": 0.28}}}